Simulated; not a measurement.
{"film": "amorphous SiOₓ with x = 1.5", "guest": "Zn", "charge": "0", "method": "Plane-wave PAW DFT in our DFT code, at Γ, in fixed periodic cells with one added atom of the guest. Many starts were proposed by a learned potential, and r²SCAN found every structure here, with a cutoff of 330 eV, coarse grids and a held total spin. Energies are single points at those structures, with a free spin and the program's search for lower electronic states, in r²SCAN, r²SCAN+rVV10 and PBEsol at 570 eV, and in HSE06 and DD-PBE0 at 510 eV. (The cutoffs are smooth, and the program's warnings quote their upper ends, 10% higher.) Another method may prefer another site, spin or path than r²SCAN's. DD-PBE0 is PBE0 with 1/ε∞ of exact exchange, here 0.39. A full shell with a wide gap was tested for a magnetic state only in r²SCAN. There is no spin–orbit coupling, and no thermal or zero-point term. A cell's highest filled and lowest empty Kohn–Sham levels are given where they lie at the guest, shifted for its images, which can put them outside the gap.", "cells": "The film is modelled by 5 periodic cells, with no surface, which were chosen from 12 for a low energy and a wide gap. Each was built from chosen groups, with no dangling bond, by Wooten, Winer and Weaire's bond switching on our own rough springs, at a chosen 2.2 g/cm³, so its chemistry is assumed, and a deposited film has more defects. The learned potential PET-MAD-S 1.6 then relaxed each, with or without a brief anneal, and kept whichever of 60 or more local disturbances lowered it, and r²SCAN+rVV10 relaxed it to zero stress. This record uses 2 of them.", "check_against_measurements": "This film and charge haven't been checked. In the method's main check, which it missed, singly charged ions' barriers in SiO₂ and As₂Se₃ were about a quarter too low. Six looser comparisons were from 56% too low to 31% too high, and four disputed or doubtful measurements were missed by factors of 2 to 9.", "known_errors": "Cells' barriers scatter by a median 21% of their mean. A missed chain leaves a barrier too high, and a missed site too low. Searched twice as hard from another seed, 11 barriers under 2.8 eV moved by a mean of 7% (37% at worst). Higher ones are usually too high: 11 moved by a mean of 12% (39% at worst), mostly downwards. The RPA, at r²SCAN's structures, differed from 113 full shells' barriers by a mean of 4%, and VASP's r²SCAN from 14 barriers by 1%. In cells four times as large, 9 barriers at charge +1 moved by a mean of 1.4%, and 3 other saddles weren't found again. Real films have rarer and deeper traps, and other defects, than a few small cells do.", "film_alone": {"atoms_in_a_cell": {"Si": 44, "O": 66}, "density_g_per_cm3": 2.22, "r²SCAN_permittivity_at_Γ_as_a_median_of_three_cells": {"static": 4.45, "optical": 2.58}, "gap_at_Γ_eV": {"r²SCAN": 3.25, "r²SCAN+rVV10": 3.2, "PBEsol": 2.83, "HSE06": 4.02, "DD-PBE0": 5.84}}, "definitions": "A cell's barrier is the highest top on the lowest chain of hops found that takes the guest from its lowest site to a site at least 10 Å away, and counts from the lowest site. The search, in r²SCAN, pulled the guest from the low sites in many directions, ran elastic bands between some of them, converged the saddles that mattered, and relaxed to both sides of each. The other methods were run only at the first site and r²SCAN's one or two highest tops, so they can miss their own highest. It's that atom's own barrier, with no field and no other defect. The charge is the whole cell's, and the barrier has no correction for its images. The film's strain energy is that of its atoms as they stand, with the guest taken away, over the untouched film. Its lasting change compares the last site with the first, each emptied and relaxed. Two of the film's atoms count as bonded up to 0.33 Å over their covalent radii's sum, unless both are Si, Ge, B or P and they share two or more N, O or C neighbours. A bond is listed as broken or made only if their distance also changes by over 0.5 Å, and a metal's contacts with metals, Si or Ge aren't listed.", "this_charge's_mean_energy_over_the_stablest_at_mid-gap_eV": {"r²SCAN": 0.0, "HSE06": 0.0}, "mean_barrier_eV": {"r²SCAN": 1.28, "r²SCAN+rVV10": 1.26, "PBEsol": 1.1, "HSE06": 1.39, "DD-PBE0": 1.42}, "methods_spread_percent_of_r²SCAN's": 25, "methods_agree_on_the_cells'_order": true, "rates": {"about": "log₁₀ of the rate a second of such a move, from each method's mean barrier, with an assumed prefactor of 10¹³ a second, no field, and the film and the charge unchanged. An error of 0.2 eV is 1.5 powers of ten at 400 °C.", "100 °C": {"r²SCAN": -4.3, "r²SCAN+rVV10": -4.0, "PBEsol": -1.9, "HSE06": -5.8, "DD-PBE0": -6.2, "r²SCAN's_slowest_and_fastest_cells": [-5.1, -3.3]}, "400 °C": {"r²SCAN": 3.4, "r²SCAN+rVV10": 3.6, "PBEsol": 4.8, "HSE06": 2.6, "DD-PBE0": 2.4, "r²SCAN's_slowest_and_fastest_cells": [3.0, 3.9]}}, "by_cell": {"cell 1": {"search": "178 pulls and 12 bands met 42 sites and 16 converged saddles, in 5,949 force calls, of which the last 3,730 gained little or nothing.", "barrier_eV": {"r²SCAN": 1.34, "r²SCAN+rVV10": 1.32, "PBEsol": 1.13, "HSE06": 1.48, "DD-PBE0": 1.52, "r²SCAN in VASP 6.6.1": 1.34}, "r²SCAN": {"lowest_site": {"film's_bonds_changed": "none", "neighbours_Å": "none (the nearest is O at 3.04)", "cell's_moment_μB": 0, "highest_filled_level": {"over_the_film's_valence_edge_eV": 0.29, "share_on_the_guest": 0.72}, "film's_strain_energy_eV": 0.02, "atoms_within_3.6_Å_of_the_guest_xyz": "O -1.86 -1.90 -1.46; O 2.98 0.58 -0.74; O -1.98 1.90 -1.64; O 1.86 -2.51 1.34; O 2.35 2.16 1.19; O 0.22 2.04 2.78; Si -1.41 1.15 -2.98; Si -1.59 -1.18 -2.92"}, "highest_top": {"distance_from_the_lowest_site_Å": 5.3, "film's_bonds_changed_since_then": "none", "neighbours_Å": "O 2.42, Si 2.92", "cell's_moment_μB": 0, "highest_filled_level": {"over_the_film's_valence_edge_eV": 1.29, "share_on_the_guest": 0.64}, "film's_strain_energy_eV": 0.35, "atoms_within_3.6_Å_of_the_guest_xyz": "O -0.06 1.46 1.93; O 0.21 -2.62 0.74; O 0.15 2.77 -0.45; O 0.08 -1.96 -2.02; Si -0.16 -0.59 -2.86; O -1.59 0.09 -2.48; O 0.27 -1.02 2.80; O 1.12 0.39 -2.74; Si 0.50 2.77 1.14; Si 0.21 -3.08 -0.86; Si 0.03 0.52 3.27; Si -0.20 -2.48 2.30"}, "hops": [{"top_eV": 0.6, "neighbours_at_the_top_Å": "none (the nearest is O at 2.75)", "next_site_eV": 0.24, "neighbours_there_Å": "none (the nearest is O at 2.81)", "guest_moves_Å": 4.5, "film's_largest_move_Å": 0.1}, {"top_eV": 1.34, "neighbours_at_the_top_Å": "O 2.42, Si 2.92", "next_site_eV": 0.09, "neighbours_there_Å": "none (the nearest is O at 3.08)", "guest_moves_Å": 6.3, "film's_largest_move_Å": 0.1}, {"top_eV": 1.23, "neighbours_at_the_top_Å": "Si 2.66, Si 2.85", "next_site_eV": 0.22, "neighbours_there_Å": "none (the nearest is O at 2.87)", "guest_moves_Å": 6.0, "film's_largest_move_Å": 0.2}, {"top_eV": 1.23, "neighbours_at_the_top_Å": "O 2.44, Si 2.70, Si 2.92", "next_site_eV": 0.86, "neighbours_there_Å": "O 2.24, O 2.35, Si 2.84, Si 2.84, Si 2.90", "guest_moves_Å": 4.6, "film's_largest_move_Å": 0.5}], "film's_bonds_changed_at_the_end": "none", "lasting_change_in_the_film_eV": 0.0}}, "cell 2": {"search": "67 pulls and 7 bands met 38 sites and 8 converged saddles, in 2,834 force calls, until nothing was left to try.", "barrier_eV": {"r²SCAN": 1.21, "r²SCAN+rVV10": 1.2, "PBEsol": 1.07, "HSE06": 1.3, "DD-PBE0": 1.32}, "r²SCAN": {"lowest_site": {"film's_bonds_changed": "none", "neighbours_Å": "none (the nearest is O at 2.87)", "cell's_moment_μB": 0, "film's_strain_energy_eV": 0.05, "atoms_within_3.6_Å_of_the_guest_xyz": "O 2.71 -0.38 -0.85; O -2.17 0.64 1.81; Si -2.38 -1.01 1.65; Si 2.88 -0.98 0.69; O -2.91 -1.44 0.15; Si 2.22 0.62 2.35; O 0.65 -2.81 2.03; O 0.97 3.32 0.81; O 1.02 0.23 3.43"}, "highest_top": {"distance_from_the_lowest_site_Å": 5.2, "film's_bonds_changed_since_then": "none", "neighbours_Å": "O 2.45", "cell's_moment_μB": 0, "highest_filled_level": {"over_the_film's_valence_edge_eV": 0.56, "share_on_the_guest": 0.62}, "film's_strain_energy_eV": 0.44, "atoms_within_3.6_Å_of_the_guest_xyz": "O -2.02 -1.07 0.88; O -1.21 1.15 2.12; O 1.48 0.42 -2.32; O 2.70 1.13 -0.12; Si 2.69 0.04 -1.29; O 2.53 -1.48 -0.76; O 1.09 2.29 1.71; Si -2.31 -0.02 2.04; Si -0.53 -2.65 -1.57; O -0.53 -1.48 -2.74; Si -2.08 -2.48 0.08; Si 1.62 -2.84 -0.72; Si 0.65 -0.54 -3.36; Si -0.38 2.57 2.35; Si 2.62 2.07 1.19"}, "hops": [{"top_eV": 1.21, "neighbours_at_the_top_Å": "O 2.45", "next_site_eV": 0.26, "neighbours_there_Å": "none (the nearest is O at 2.87)", "guest_moves_Å": 6.8, "film's_largest_move_Å": 0.2}, {"top_eV": 1.07, "neighbours_at_the_top_Å": "none (the nearest is O at 2.53)", "next_site_eV": 1.02, "neighbours_there_Å": "Si 2.77", "guest_moves_Å": 3.4, "film's_largest_move_Å": 0.5}], "film's_bonds_changed_at_the_end": "none", "lasting_change_in_the_film_eV": 0.0}}}, "run_times": ["further relaxations at one charge, in r²SCAN at the searches' cutoff, in our DFT code, 2 runs (111 atoms): 2,088 to 2,832 s each on 8 vCPUs (Intel Xeon).", "a stretch of the search for hops, in r²SCAN at the searches' cutoff, in our DFT code, 2 runs (111 atoms): 3,258 to 5,573 s each on 16 vCPUs (AMD EPYC).", "single points in r²SCAN, with the search for lower states, in our DFT code, 5 runs (110 to 111 atoms): 158 to 449 s each on 8 vCPUs (AMD EPYC, Intel Xeon).", "single points in r²SCAN, then r²SCAN+rVV10, then PBEsol, with the search for lower states, in our DFT code, 6 runs (111 atoms): 75 to 278 s each on 8 vCPUs (AMD EPYC, Intel Xeon).", "single points in HSE06, then DD-PBE0, with the search for lower states, in our DFT code, 6 runs (111 atoms): 145 to 434 s each on 16 vCPUs (AMD EPYC, Intel Xeon).", "relaxations of the film with the guest taken out, in r²SCAN at the searches' cutoff, in our DFT code, 2 runs (110 atoms): 180 to 199 s each on 4 vCPUs (Intel Xeon)."]}